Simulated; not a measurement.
{"formula": "LaMg4Zn2", "space_group": "P4_2/mnm", "property": "orbital make-up of the electronic states", "method": {"name": "r²SCAN, with Löwdin's projections of the states", "program": "our DFT code", "known_error": "In our tests on 61 crystals, our DFT code and VASP agreed within 0.05 eV on a centre and 1 point on a share nine times in ten, but another choice of orbitals often changes a share by 10 to 60% of itself, and typically moves a centre by 0.1 eV, or by 0.3 for an early metal's d and 0.7 for a metal's p."}, "notes": ["Our DFT code projects the states on free atoms' orbitals, made orthogonal by Löwdin's method, and our own script averages over energy, so counts and shares are approximate.", "A shell's centre is the mean energy of the middle 80% of its filled states, over all its element's atoms, and its marks are the means around their 10% and 90% points. Its count includes its share of the bonds, so a formally empty shell has one too.", "In our tests against measurement (in arXiv:1505.05245 and arXiv:2007.11150), r²SCAN put the d states of Zn and Cd 1.6 to 3.2 eV too high.", "Energies are from the Fermi level, and states are counted down to −12 eV, or −17 for La 5d and Zn 3d. A shell may have gaps between its marks, so its centre is a mean and needn't be a level. Weight in a distant band can pull a mark far out, and the centre too.", "Densities of states are of both spins, and are converged to about 5%, except beside narrow peaks and in dips. Those at the Fermi level are averaged over about 0.1 eV, so beside a steep edge they take in its tail.", "The d shell of La is wide enough to take in part of the neighbours' states, so its weight in the filled states and at the Fermi level can be too high.", "The f shell of La is empty in the free atom, so its count is mixed in from other states, and its weight in the filled states and at the Fermi level depends much on the projection."], "caution": "Some of these results are doubtful; see the notes after them.", "structure": {"cell": {"a": 8.352, "c": 4.518}, "sites": [["La", "2a", 0, 0, 0], ["Mg", "8i", 0.1608, 0.5899, 0], ["Zn", "4f", 0.2864, 0.2864, 0]], "relaxed_in": "r²SCAN", "starting_structure": "a calculated one from the Alexandria database"}, "values": {"filled_shells": {"La 5d": {"electrons_per_atom": 2.9, "centre_eV": -1.48, "lower_mark_eV": -4.6, "upper_mark_eV": -0.2}, "La 4f": {"electrons_per_atom": 0.1, "centre_eV": -1.16, "lower_mark_eV": -3.5, "upper_mark_eV": -0.2}, "Zn 3d": {"electrons_per_atom": 10.0, "centre_eV": -7.34, "lower_mark_eV": -7.4, "upper_mark_eV": -7.3}}, "states_at_the_fermi_level_per_eV_per_atom": 0.46, "mean_states_per_eV_per_atom_in_ranges_from_the_fermi_level": {"−1.5 to 0 eV": 0.52, "−0.3 to 0 eV": 0.59, "0 to 0.3 eV": 0.52, "0 to 1.5 eV": 0.51}, "shares_at_the_fermi_level_percent": {"La 5d": 45, "La 4f": 2, "the rest": 53}, "states_at_the_fermi_level_per_eV_per_atom_of_its_element": {"La 5d": 1.43, "La 4f": 0.077, "Zn 3d": 0.005}}, "ground_state": {"method": "r²SCAN", "program": "our DFT code", "energy_above_hull_meV_per_atom": 18, "magnetic_order": "none"}, "notes_on_the_results": {"notes": ["Within 1.5 eV of the Fermi level the density of states, per eV and atom and averaged over about 0.1 eV, is highest (0.71) at the upper end of that range. Within 1.5 eV of the Fermi level it is lowest (0.39) at +1.00 eV.", "The rest of the states lies in shells that aren't named, such as most elements' outer s, or in no orbital, as between the atoms. At the Fermi level it is so large that the named shells are a poor description. Most metals' empty p shells aren't projected on, so their neighbours' counts and shares take in part of that weight.", "The remaining notes are on the crystal's structure and ground state.", "Another structure of this formula, one from Alexandria in space group Cmmm, lies 15 meV per atom below the crystal."]}, "run_times": {"this_property": ["Our DFT code, r²SCAN single point with density of states (14 atoms, 200 k-points, 960-point k-mesh for the density of states): 38 s on 16 vCPUs (Intel Xeon)."]}}